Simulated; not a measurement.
{"material": "bilayer NiI₂", "family": "bilayers of layered halides, oxides and other crystals", "design": {"layer": "NiI2"}, "joint": "bilayer NiI₂", "method": "Two layers in vacuum, at 0 K, with their atoms and lattice relaxed in r²SCAN+rVV10 (PAW, 500 eV, and 700 eV for the lattice). They are also pressed up to 1.2 Å closer and relaxed again, and the lower minimum is kept. Stiffnesses are those between the layers' centres of mass, with each plane of atoms free to move as a whole, and that for shear is the mean of two directions. The parted layers keep the joint's lattice. Where a crystal has two unlike gaps that alternate, only one is calculated. Band gaps are found on a k-mesh, where any spin–orbit shift is r²SCAN's, and any shift to HSE06 is interpolated from a mesh that may be coarser. Energies and forces have no spin–orbit coupling or dipole correction. No other stacking, magnetic order or charge-density wave is sought.", "check_against_measurements": {"summary": "The gap was compared with those of 43 bulk crystals (Crystallography Open Database), 36 of them with halogens outermost. On the 40 that gave a value it was 0.02 Å too wide on average, and 0.11 Å off in a change between two of them, against 1.0 Å for predicting none. Only three had gaps under 2 Å, which came out about 0.16 Å too narrow, and without them the error is 0.09 Å against 0.46. All but one had at most 8 atoms in a layer's cell, as only half of the list does. The comparison leaves out hydroxides, which are unchecked, and five layers with pnictogens outermost that had been compared earlier, one of which was 1.1 Å wider than its bulk crystal. The stiffnesses were compared with 13 crystals' each, nearly all from a bulk crystal's elastic constants or vibrations, which needn't be a bilayer's. A change in the shear stiffness was off by a factor of 2.3, against 2.7 for predicting none, and one in the normal stiffness by a factor of 2.6, which is no better than predicting none. Without that same pnictogen the factors are 1.5 and 1.9. The work of separation is unchecked.", "properties": {"gap between the layers": {"bar": "met", "least_change_taken_as_resolved": "0.35 Å"}}, "failed": {"normal stiffness": "an error in a change of 0.96 in the logarithm, against a bar of 0.25 and 0.88 for predicting no change"}}, "start": "The layers began as they lie in a library's structure of the crystal, in space group 166, which a learned potential had relaxed. Their gap began at 3.94 Å. Once relaxed, they were pressed 1.2 Å closer and relaxed again, which led to the same energy, within 0.002 J/m².", "spins": "The spins began parallel. In one layer as it began, they lower the cell's energy by 0.97 eV. The cell's moment is 4.00 μB.", "k_mesh": [16, 16], "values": {"normal_stiffness_GPa_per_nm": 40.1, "breathing_mode_per_cm": 24.1, "breathing_mode_share_of_rigid_motion": 1.0, "shear_stiffness_GPa_per_nm": 9.9, "shear_modes_per_cm": [12.0, 12.0], "gap_between_outermost_nuclei_angstrom": 3.587, "nearest_atoms": "I–I", "nearest_distance_angstrom": 4.24, "work_of_separation_J_per_m2": 0.227, "rigid_pull_angstrom_and_J_per_m2": [[-0.3585, 0.0389], [-0.1785, 0.008], [0.0015, 0.0], [0.1815, 0.0058], [0.3615, 0.0193], [0.5415, 0.0367], [0.7215, 0.0553], [0.9015, 0.0736], [1.0815, 0.0908]], "one_layer_as_it_lies_in_the_joint": {"method": "HSE06 without spin–orbit coupling", "band_gap_eV": 2.36}, "bilayer": {"method": "HSE06 without spin–orbit coupling", "band_gap_eV": 2.26}}, "structure_before_relaxing": {"lattice_angstrom": [[3.955, 0.0, 0.0], [-1.9775, 3.4251, 0.0], [0.0, 0.0, 25.92]], "symbols": ["Ni", "I", "I", "Ni", "I", "I"], "positions_angstrom": [[0.0, 0.0, 9.456], [1.977, 1.142, 10.988], [0.0, 2.283, 7.924], [1.977, 1.142, 16.464], [0.0, 2.283, 17.996], [0.0, 0.0, 14.932]], "layer": [0, 0, 0, 1, 1, 1]}, "structure": {"lattice_angstrom": [[3.9282, 0.0, 0.0], [-1.9641, 3.4019, 0.0], [0.0, 0.0, 25.92]], "symbols": ["Ni", "I", "I", "Ni", "I", "I"], "positions_angstrom": [[0.0, 0.0, 9.632], [1.964, 1.134, 11.166], [0.0, 2.268, 8.1], [1.964, 1.134, 16.286], [0.0, 2.268, 17.818], [0.0, 0.0, 14.753]], "layer": [0, 0, 0, 1, 1, 1]}, "run_times": ["r²SCAN+rVV10 single points (3 atoms): 12 s on 4 vCPUs (AMD EPYC).", "r²SCAN+rVV10 single points (3 atoms): 16 s on 16 vCPUs (AMD EPYC).", "r²SCAN+rVV10 relaxation of the lattice in the DFT code, 2 runs (6 atoms): 107 to 125 s each on 16 vCPUs (AMD EPYC).", "r²SCAN+rVV10 relaxation, 3 runs (3 to 6 atoms): 14 to 18 s each on 16 vCPUs (AMD EPYC).", "r²SCAN+rVV10 single points, 13 runs (6 atoms): 29 to 271 s each on 16 vCPUs (AMD EPYC, Intel Xeon).", "r²SCAN+rVV10 band edges, 4 runs (3 to 6 atoms): 13 to 23 s each on 16 vCPUs (AMD EPYC, Intel Xeon).", "HSE06 band edges, 2 runs (3 to 6 atoms): 87 to 388 s each on 16 vCPUs (AMD EPYC)."]}